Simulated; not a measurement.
{"material": "amorphous Hf₈₂Si₁₈ oxide", "nominal_atomic_percent": {"Hf": 27.33, "O": 66.67, "Si": 6.0}, "how_its_cells_were_made": "The learned potential PET-MAD-S 1.6 cooled 6 melts of about 100 atoms (starting temperature 3900 to 4400 K) at 87 to 98 K/ps, with its pressure corrected to DFT's, to 45% of their starting temperature, and then to 300 K in a few ps. VASP, in r²SCAN+rVV10 without spin, then relaxed each glass's atoms and volume at 0 K. Springs kept the hot anions from pairing. So fast a quench leaves more disorder than a real glass has, and the composition may really crystallise or unmix.", "cell": "Number 1 of 6. One cell's values scatter about the glass's.", "atoms_in_the_cell": {"Hf": 27, "O": 66, "Si": 6}, "structure": {"method": "A learned potential's quench, last relaxed in r²SCAN+rVV10 by our DFT code.", "cubic_cell_side_angstrom": 10.723, "positions_angstrom": {"Hf": [[7.62, 4.88, 2.31], [0.25, 7.8, 6.44], [5.59, 1.96, 2.46], [6.1, 1.05, 7.26], [2.87, 8.07, 5.02], [5.74, 6.35, 4.71], [0.29, 10.33, 8.17], [10.47, 7.48, 10.22], [8.53, 1.94, 10.46], [8.23, 4.99, 9.77], [8.02, 9.17, 5.9], [1.48, 4.84, 9.17], [2.39, 1.95, 10.01], [5.75, 0.55, 10.31], [5.07, 3.94, 10.41], [3.44, 1.32, 4.87], [2.18, 4.52, 5.79], [3.5, 9.71, 7.82], [3.72, 4.59, 2.99], [0.69, 2.58, 2.58], [0.19, 10.57, 4.61], [9.89, 7.88, 3.19], [4.61, 9.58, 2.83], [9.26, 5.08, 5.29], [4.45, 6.59, 8.11], [3.27, 7.27, 0.29], [10.12, 2.56, 7.44]], "O": [[1.82, 9.32, 6.69], [2.16, 0.19, 8.87], [0.35, 9.87, 2.51], [3.52, 8.16, 9.16], [6.51, 8.99, 2.34], [4.42, 7.76, 3.79], [0.36, 1.06, 6.55], [0.23, 7.12, 1.48], [2.86, 3.92, 10.22], [0.22, 9.59, 10.47], [2.54, 6.06, 2.02], [1.58, 1.3, 3.98], [9.36, 7.11, 5.47], [6.46, 2.46, 0.41], [6.24, 2.93, 6.67], [6.72, 5.16, 0.48], [9.49, 3.87, 3.5], [1.71, 6.62, 5.98], [8.82, 3.26, 8.9], [9.8, 1.37, 3.66], [2.86, 2.77, 6.15], [7.35, 2.62, 3.25], [1.85, 3.93, 3.73], [10.0, 1.09, 0.96], [4.74, 0.46, 1.34], [0.8, 8.52, 4.51], [1.61, 6.66, 10.13], [6.22, 7.24, 8.59], [4.25, 0.46, 6.54], [8.44, 7.18, 9.91], [7.27, 0.23, 6.01], [4.43, 3.44, 1.5], [4.42, 5.92, 10.12], [7.43, 5.15, 4.51], [7.45, 0.38, 0.97], [2.84, 5.22, 7.76], [8.74, 3.79, 0.67], [8.87, 2.8, 5.69], [6.83, 9.11, 10.43], [5.61, 5.4, 2.87], [9.8, 0.97, 8.88], [5.22, 0.55, 3.84], [8.48, 6.58, 2.5], [3.54, 8.85, 1.33], [10.24, 5.53, 9.47], [5.57, 5.51, 6.62], [7.16, 1.21, 9.01], [1.83, 1.83, 1.15], [9.06, 9.1, 1.31], [0.61, 4.36, 1.48], [4.36, 2.84, 3.86], [6.36, 4.4, 8.8], [3.73, 5.53, 4.82], [3.11, 9.94, 4.29], [0.11, 8.21, 8.39], [4.12, 8.02, 6.64], [9.06, 9.49, 4.13], [0.97, 2.9, 8.83], [10.03, 9.65, 6.39], [0.19, 4.34, 6.51], [8.05, 9.0, 7.98], [6.69, 7.94, 5.26], [0.21, 6.05, 3.67], [8.15, 5.01, 7.08], [5.25, 10.3, 8.63], [4.4, 2.0, 9.63]], "Si": [[7.47, 9.49, 1.2], [0.9, 5.75, 2.21], [10.37, 10.24, 1.12], [7.36, 8.18, 9.15], [6.64, 4.4, 7.18], [8.74, 2.51, 4.1]]}}, "density": {"method": "The volume that VASP's r²SCAN+rVV10 gave after the learned potential's quench.", "known_error": "It was 4% from the measured density (root mean square) in 45 oxide glasses and dense films.", "g_per_cm3": 8.14}, "thermal_conductivity": {"method": "Calculated by the harmonic theory of Allen and Feldman, in r²SCAN+rVV10 without spin, by our plane-wave PAW DFT code. That relaxed the cell's atoms again at its volume, to 0.003 eV/Å, and found its force constants by perturbation theory, at 500 eV and Γ. They were interpolated to 4×4×4 wavevectors, with the long-ranged forces of the Born charges. A mode's diffusivity sums its couplings to the others by the heat flux, and we gave that sum's delta function a Gaussian's standard deviation of 1.2 meV, which is four spacings of the lower half of the modes. The modes have Bose–Einstein statistics, and the structure is frozen at every temperature. Anharmonicity, the long free paths of sound waves, any electrons' heat and a film's interfaces are left out.", "known_error": "It usually reads low, and it failed its check on films. For about 55 bulk oxide glasses at room temperature, it gave a median 0.8 of the measured value, and 0.65 to 1.1 for eight in ten. About a quarter of those were measured as diffusivities, which we multiplied by our own heat capacities. For 19 oxide and nitride films the median was 0.8 too, but that range was 0.5 to 1.6, and it predicted the changes between one laboratory's films no better than assuming none. In–Zn and In–Ga–Zn oxides read 0.45 to 0.75, and no oxide of Hf or Zr could be checked. Other temperatures are nearly unchecked, and the cold values can be much lower still, as Si₃N₄'s was at 100 K.", "at_300_k_w_per_m_k": 0.757, "along_x_y_and_z_at_300_k_w_per_m_k": [0.74, 0.807, 0.725], "by_temperature_w_per_m_k": {"100 K": 0.376, "150 K": 0.516, "200 K": 0.622, "250 K": 0.7, "300 K": 0.757, "400 K": 0.83, "500 K": 0.872, "600 K": 0.897}}, "dielectric_response": {"method": "Perturbation theory in r²SCAN+rVV10 by our DFT code, on a shifted 2×2×2 mesh, with the ions' part from the harmonic modes at Γ. One soft mode can dominate that part in a cell.", "known_error": "These weren't themselves checked against measurements. In 356 oxide cells both constants were a median 2% above those of a method in VASP, whose static constant erred by about 25% against measured oxides. That one was 1.6 to 1.8 times too high for five of nine films with much La or Zr, and only 0.4 to 0.6 of the four highest measured constants, those of Nb₂O₅, SrTa₂O₆, LaLuO₃ and a bismuth borate.", "electronic_dielectric_constant": 3.98, "static_dielectric_constant": 15.1, "mean_born_charges_e": {"Hf": 4.94, "O": -2.34, "Si": 3.54}}, "run_times": ["r²SCAN+rVV10 relaxation, perturbation theory with a field and Allen–Feldman sums in our DFT code (99 atoms): 785 s on 16 vCPUs (AMD EPYC)."]}